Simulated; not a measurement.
{"material": "amorphous Fe₅₂Co₃₄B₁₄", "nominal_atomic_percent": {"B": 14.0, "Co": 34.0, "Fe": 52.0}, "how_its_cells_were_made": "The learned potential PET-OMat-S 1.0 cooled 4 melts of about 100 atoms (starting temperature 2600 to 2800 K) at 71 to 77 K/ps, with its pressure corrected to DFT's, to 45% of their starting temperature, and then to 300 K in a few ps. VASP, in r²SCAN at one k-point, with collinear spin from a ferromagnetic start, then relaxed each glass's atoms and volume at 0 K. So fast a quench leaves more disorder than a real glass has, and the composition may really crystallise or unmix.", "cell": "Number 3 of 4. One cell's values scatter about the glass's.", "atoms_in_the_cell": {"B": 14, "Co": 34, "Fe": 52}, "structure": {"method": "A learned potential's quench, relaxed in r²SCAN by VASP.", "cubic_cell_side_angstrom": 10.23, "positions_angstrom": {"B": [[1.12, 1.21, 0.21], [6.81, 9.2, 2.21], [8.45, 6.43, 5.57], [1.78, 9.8, 8.18], [2.92, 5.28, 3.74], [5.3, 8.54, 9.91], [8.94, 9.45, 5.73], [4.95, 2.99, 0.19], [7.14, 3.38, 8.25], [10.19, 9.21, 8.5], [6.94, 8.31, 9.13], [5.09, 2.52, 3.66], [2.43, 0.43, 9.61], [5.82, 6.91, 9.28]], "Co": [[0.26, 3.96, 7.51], [6.96, 9.87, 0.19], [5.5, 9.12, 3.92], [8.57, 4.28, 9.53], [6.08, 2.9, 1.82], [6.22, 4.76, 0.16], [3.33, 8.87, 9.51], [2.09, 6.61, 9.9], [2.65, 3.13, 7.61], [3.12, 8.8, 6.86], [2.22, 0.66, 5.92], [6.38, 5.42, 2.55], [2.6, 7.9, 1.71], [3.1, 3.23, 3.59], [8.79, 2.26, 7.87], [0.02, 4.66, 1.46], [7.77, 6.43, 9.18], [5.95, 0.76, 2.53], [4.64, 10.16, 5.9], [7.93, 10.07, 3.76], [3.88, 0.8, 3.9], [0.93, 8.99, 2.93], [6.59, 7.55, 1.03], [3.04, 8.83, 4.13], [4.24, 2.44, 5.82], [1.67, 1.42, 3.64], [7.04, 2.24, 9.89], [8.04, 1.29, 1.67], [6.2, 1.24, 4.86], [7.13, 3.31, 3.89], [6.69, 5.58, 5.23], [8.94, 3.89, 5.35], [2.08, 5.46, 7.74], [0.29, 7.09, 1.59]], "Fe": [[6.34, 1.24, 7.49], [4.37, 6.73, 0.61], [3.73, 4.73, 9.46], [10.16, 0.23, 4.41], [5.4, 9.19, 7.93], [4.35, 6.81, 3.14], [8.85, 5.45, 3.58], [1.35, 7.73, 7.9], [9.36, 7.88, 4.33], [7.07, 7.41, 3.61], [6.82, 7.23, 7.14], [2.78, 6.64, 5.68], [9.42, 2.46, 3.37], [9.71, 2.54, 0.3], [1.38, 6.7, 3.72], [6.89, 9.28, 5.83], [5.0, 2.96, 8.38], [0.29, 5.97, 5.99], [4.65, 9.17, 1.67], [1.07, 8.56, 5.53], [2.5, 0.14, 1.52], [3.61, 0.88, 7.87], [0.85, 4.28, 3.65], [1.55, 2.76, 1.7], [6.49, 3.39, 6.23], [2.24, 5.43, 1.69], [9.23, 0.46, 9.71], [8.35, 1.37, 5.73], [2.24, 4.22, 5.57], [4.28, 4.38, 1.8], [8.42, 6.2, 1.21], [4.82, 4.61, 4.38], [9.22, 7.76, 7.07], [6.04, 5.18, 8.06], [5.0, 7.5, 5.63], [8.37, 5.05, 7.24], [4.27, 4.83, 6.73], [1.03, 1.66, 8.4], [0.57, 2.41, 5.7], [4.0, 6.95, 8.11], [2.98, 2.4, 9.95], [10.13, 6.02, 8.95], [1.3, 4.07, 9.71], [4.84, 0.71, 10.01], [0.02, 0.18, 6.95], [0.97, 9.02, 0.15], [3.98, 1.88, 1.83], [8.86, 8.83, 1.87], [8.03, 9.74, 7.85], [8.09, 3.81, 1.66], [0.02, 0.63, 1.85], [8.98, 8.22, 9.82]]}}, "density": {"method": "The volume that VASP's r²SCAN gave after the learned potential's quench.", "known_error": "Against 31 measured amorphous metals it was 3% high on average, and its root-mean-square error in a change was 9%.", "g_per_cm3": 7.85}}